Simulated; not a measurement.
{"formula": "SrBiSe2F", "space_group": "P4/nmm", "property": "dielectric response", "method": {"name": "r²SCAN perturbation theory for the field, and r²SCAN+rVV10 finite displacements for the vibrations, at 0 K", "program": "dft", "known_error": "In our tests of r²SCAN on salts of Pb or Bi, without spin–orbit coupling, the electronic permittivity was typically 26% too low where it was over 10 (6 crystals)."}, "notes": ["The indices and the reflectance, at normal incidence, hold well below the gap and above the vibrations, and the polarisability is by Clausius and Mossotti's relation. A single permittivity is a mean over directions, and the single index and the reflectance follow from the mean electronic permittivity. The principal indices are listed lowest first, and the birefringence is their spread.", "Tensors have x along a and y in the plane of a and b, and a Born tensor is that of the atom at its site's listed position, with a row for each direction of the field. An element's sites are numbered in the structure's order.", "The listed frequencies are harmonic, at Γ and transverse, with each degenerate set given once, and a negative one is imaginary. Stability away from Γ wasn't calculated.", "The remaining notes are on the crystal's structure and ground state.", "The ground state's two gaps alone don't show whether spin–orbit coupling has inverted the bands.", "Without spin–orbit coupling, the gap in r²SCAN+rVV10 of a compound of Pb, Bi or Po can be far wider than the real one, as it is in PbTe and Bi₂Te₃.", "With spin–orbit coupling a gap in r²SCAN+rVV10 is usually too narrow, unless the bands are inverted, so it needn't be nearer the real one than the gap without."], "caution": "Some of these results are doubtful; see the notes after them.", "values": {"static_permittivity": null, "electronic_permittivity": 13.7, "ionic_permittivity": null, "refractive_index": 3.71, "principal_refractive_indices": [2.362, 4.223, 4.223], "birefringence": 1.861, "reflectance_below_the_gap": 0.331, "electronic_polarisability_Å3_per_formula_unit": 24.0, "static_permittivity_tensor": null, "electronic_permittivity_tensor": [[17.8, 0, 0], [0, 17.8, 0], [0, 0, 5.58]], "born_charges_e": [{"site": "Sr", "mean": 3.0, "tensor": [[2.5, 0, 0], [0, 2.5, 0], [0, 0, 4.0]]}, {"site": "Bi", "mean": 5.92, "tensor": [[7.6, 0, 0], [0, 7.6, 0], [0, 0, 2.56]]}, {"site": "Se1", "mean": -5.41, "tensor": [[-7.61, 0, 0], [0, -7.61, 0], [0, 0, -1.01]]}, {"site": "Se2", "mean": -1.65, "tensor": [[-1.2, 0, 0], [0, -1.2, 0], [0, 0, -2.55]]}, {"site": "F", "mean": -1.86, "tensor": [[-1.29, 0, 0], [0, -1.29, 0], [0, 0, -3.0]]}], "infrared_active_frequencies_cm-1": [-33, 37, 63, 106, 120, 196, 225, 317], "permittivity_that_each_adds": null, "other_optical_frequencies_cm-1": [-4, 36, 59, 73, 85, 140, 159, 233, 237, 286], "highest_polar_longitudinal_frequency_cm-1": 370}, "structure": {"origin_choice": 2, "cell": {"a": 4.143, "c": 14.498}, "sites": [["Sr", "2c", 0.25, 0.25, 0.0959], ["Bi", "2c", 0.25, 0.25, 0.6334], ["Se", "2c", 0.25, 0.25, 0.396], ["Se", "2c", 0.25, 0.25, 0.8141], ["F", "2a", 0.75, 0.25, 0]], "relaxed_in": "r²SCAN+rVV10", "starting_structure": "a calculated one, made by putting other elements into a structure from the Materials Project or the Crystallography Open Database and relaxing it with the learned potential PET-OMat"}, "ground_state": {"method": "r²SCAN+rVV10", "program": "dft", "energy_above_hull_meV_per_atom": 7, "magnetic_order": "none"}, "notes_on_the_results": {"notes": ["The least direct gap is only 0.85 eV in r²SCAN+rVV10, whose gaps are usually too narrow, and spin–orbit coupling is left out, so the electronic permittivity and the figures that follow from it may be far off.", "The static permittivity is too unsure to count as a result. A vibration at Γ is imaginary, at 33i cm⁻¹, so in r²SCAN+rVV10 the crystal would distort, unless zero-point motion or heat holds it. The ions' response holds only at a minimum. Moving the atoms along the vibration at 33i cm⁻¹ would lower the space group to Aem2 or Pmn2_1, or further, depending on how its components are combined. From the electrons and the real vibrations alone, the static permittivity would be 24.8 in the plane of a and b and 16.3 along c, with a mean of 22.0. That leaves out a polar vibration that came out imaginary or at zero, so a real crystal's value may be far higher for a field along that vibration's dipole.", "The lowest optical vibration's kinetic energy is 80% Se and 19% Bi, and the highest one's 77% F and 11% Se.", "By site, the lowest vibration's kinetic energy is 79% Se1 and 19% Bi.", "Spin–orbit coupling more than halves the gap in r²SCAN+rVV10, so these values, which leave it out, may be far off.", "The structure's symmetry forbids piezoelectricity."]}, "run_times": {"this_property": ["r²SCAN+rVV10 finite-difference Γ-point phonons with their ground state, 2 runs (10 atoms): 55 s (128 k-points) and 2.2 min (392 k-points) on 16 vCPUs (AMD EPYC).", "r²SCAN DFPT permittivity and Born charges with their ground state (10 atoms, 128 k-points, 1,024-point k-mesh for the density and further k-points of its own for the field's response): 62 s on 16 vCPUs (AMD EPYC).", "Together these used 66 vCPU-minutes."]}}